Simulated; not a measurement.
{"formula": "Na4Pm3PuS8", "space_group": "R-3m", "property": "relaxed structure and formation energy", "method": {"name": "r²SCAN", "program": "our DFT code", "known_error": "On compounds of Pa to Cm in our tests, with or without rVV10, it missed over 50 measured formation enthalpies by 0.07 to 0.08 eV per atom and 147 volumes by 2.2% on average."}, "notes": ["A learned potential took the relaxation's first steps, and DFT finished it. No distortion of lower symmetry was looked for, except any that an order of spins or orbitals brings, so the crystal may be unstable against one.", "The values with spin–orbit coupling rest on a further run, with no atom moved and the spins started along c. All the others leave it out.", "The hull is built from a list of measured and predicted phases of these elements, in the same method. Most of those were relaxed by a learned potential and then loosely by DFT, which in a few left the potential's cell as it was.", "The density takes Pm's mass number as 145.", "The density takes Pu's mass number as 244.", "A label such as Na1 counts that element's sites, in the structure's order.", "Our list of phases has no other structure of this formula, so none was compared.", "Pm is calculated as trivalent, with its 4f electrons held in the core, so their moment and levels are left out. Its PAW file is pslibrary's, regenerated with an added f projector that was set by agreement with VASP.", "Holding 4f in the core leaves false steps in formation energy from one lanthanide to the next. The energy above the hull mostly cancels these steps. A frozen 4f shell overstates the lanthanides' contraction. In our r²SCAN tests against measured cells, insulators' volumes were typically 2% too large with Pr or Nd and 1 to 2% too small with Dy to Tm, against 0.5% too large with Y, La or Lu.", "A partly filled 5f shell has several states in r²SCAN, and a calculation can end in one that is up to 0.1 eV per atom above the lowest, with another gap and another ranking of the magnetic orders.", "The moments on plutonium are the spins alone, without the orbital moment, which opposes the spin and is usually as large or larger. The real moments on plutonium, and their order, may be quite different, or they may vanish. With five 5f electrons plutonium's real moment is about 1 μB at most, and with six it is zero, so a larger spin here doesn't mean a larger real moment.", "Whether the band gap is direct is left open, since the calculated cell is nearly 4 copies of a smaller one, whose bands it folds together. r²SCAN puts the filled 5f levels of plutonium too high and the empty ones too low, so the real gap may be much wider than r²SCAN's.", "The formation energy isn't corrected for spin–orbit coupling.", "With spin–orbit coupling a gap in r²SCAN is usually too narrow, so it needn't be nearer the real one than the gap without.", "Its values with spin–orbit coupling are our DFT code's without it, plus the changes that VASP finds in r²SCAN, since our DFT code can't add it with our PAW files that hold 4f electrons in the core.", "r²SCAN can choose the wrong magnetic order, or give one to a crystal that really has none."], "caution": "Some of these results are doubtful; see the notes after them.", "structure": {"cell": {"a": 8.184, "c": 19.879}, "sites": [["Na", "3a", 0, 0, 0], ["Na", "9e", 0.5, 0, 0], ["Pm", "9d", 0.5, 0, 0.5], ["Pu", "3b", 0, 0, 0.5], ["S", "6c", 0, 0, 0.2449], ["S", "18h", 0.1661, 0.8339, 0.5776]], "relaxed_in": "r²SCAN", "before_relaxation": {"source": "a calculated one from the Alexandria database", "space_group": "R-3m", "cell": {"a": 8.183, "c": 20.025}, "sites": [["Na", "3a", 0, 0, 0], ["Na", "9e", 0.5, 0, 0], ["Pm", "9d", 0.5, 0, 0.5], ["Pu", "3b", 0, 0, 0.5], ["S", "6c", 0, 0, 0.2444], ["S", "18h", 0.1652, 0.8348, 0.5767]]}}, "values": {"formation_energy_eV_per_atom": -2.058, "energy_above_hull_meV_per_atom": 0, "band_gap_eV": 0.94, "density_g_per_cm3": 4.44, "volume_Å3_per_atom": 24.02, "magnetic_order_without_4f_moments": "ferromagnetic", "kind_of_order_is_decided_in_this_method": false, "net_moment_without_4f_moments_μB_per_formula_unit": 5.0, "band_gap_with_spin_orbit_eV": 0.82, "dimensions_of_bonding": 3, "is_polar": false, "nearest_neighbours_Å": {"Pu–S": 2.81, "Pm–S": 2.83, "Na–S": 2.94}, "neighbours": {"Na1": "6 S at 2.96 Å [NaS₆ octahedron]", "Na2": "6 S (2 at 2.94 and 4 at 2.95 Å) [NaS₆ octahedron]", "Pm": "6 S at 2.83 Å [PmS₆ octahedron, angles 87 to 93°]", "Pu": "6 S at 2.81 Å [PuS₆ octahedron]", "S1": "3 Pm at 2.83 Å and 3 Na at 2.94 Å", "S2": "1 Pu at 2.81 Å, 2 Pm at 2.83 Å and 3 Na (2 at 2.95 and 1 at 2.96 Å)"}, "lowest_mixture_of_other_formulas": [{"formula": "NaPmS2", "space_group": "R-3m", "share_of_atoms": 0.75, "formation_energy_eV_per_atom": -2.096, "structure_is_by_analogy": true}, {"formula": "NaPuS2", "space_group": "R-3m", "share_of_atoms": 0.25, "formation_energy_eV_per_atom": -1.938, "structure_is_by_analogy": true}], "energy_above_that_mixture_meV_per_atom": -1}, "notes_on_the_results": {"notes": ["Another state ties with parallel spins, which are shown by convention.", "Through its 6 S, Na1 shares edges with 6 Na and 6 Pm, and corners with 6 Pu. Through its 6 S, Na2 shares edges with 6 Na, 4 Pm and 2 Pu, and corners with 6 Pm. Through its 6 S, Pm shares edges with 6 Na, 4 Pm and 2 Pu, and corners with 6 Na. Through its 6 S, Pu shares edges with 6 Na and 6 Pm, and corners with 6 Na.", "The formation energy is relative to bcc Na, double hcp Pm, distorted δ-Pu (not its usual form, antiferromagnetic in r²SCAN, unlike the real metal) and orthorhombic S₈.", "Promethium and plutonium have no stable isotopes, so this crystal is radioactive.", "The magnetic order is undecided, since the lowest states are too close to rank with confidence. The spins lie 8.1 Å or more apart and hardly couple, so they would be paramagnetic at all but the lowest temperatures.", "In VASP's r²SCAN, the gap with spin–orbit coupling is 0.81 eV, against 0.93 eV without it. Its band edges weren't searched for again with spin–orbit coupling, so its gap with that may be too wide."]}, "run_times": {"relaxation_and_ground_state": ["The learned potential PET-OMat, first guess at the structure, which DFT may not use (16 atoms): 7 s on 4 vCPUs (Intel Xeon).", "Our DFT code, r²SCAN single point, 7 runs (16 atoms, spin-polarised): from 41 s (3×3×3 k-mesh, light settings) to 83 s (36 k-points, light settings) on 4 vCPUs (Intel Xeon), summing to 7.4 min.", "Our DFT code, r²SCAN single point, 12 runs (spin-polarised): from 10 s (16 atoms, 108 k-points, light settings) to 3.4 min (32 atoms, 60 k-points) on 16 vCPUs, summing to 10 min.", "Our DFT code, r²SCAN relaxation, 4 runs (spin-polarised): from 70 s (32 atoms, 24 k-points, 4 steps) to 11 min (32 atoms, 24 k-points, 7 steps) on 16 vCPUs, summing to 17 min.", "Our DFT code, r²SCAN single point with band energies, 2 runs (16 atoms, 120 k-points, spin-polarised): 33 s (bands at 36 k-points) and 41 s (bands at 117 k-points) on 16 vCPUs (AMD EPYC)."]}}